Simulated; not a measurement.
{"formula": "BaMgAg", "space_group": "P-62m", "property": "plasma frequency and Fermi velocity", "method": {"name": "r²SCAN", "program": "The DFT code and BoltzTraP2 26.3.1", "known_error": "In our tests on 28 metals, its plasma frequencies missed the measured ones by 13% in the median and were mostly too high, most of all in the magnets Fe and FeSn, at 1.7 and 2.6 times the measured."}, "notes": ["BoltzTraP2 interpolated the bands from 1092 irreducible k-points. The sums over the Fermi surface are at 300 K, without spin–orbit coupling. The plasma frequency is Drude's, unscreened. All electrons are taken to have one mean free path λ, which isn't calculated. Correlations that make electrons heavier are left out."], "values": {"plasma_frequency_eV": 2.94, "rms_fermi_velocity_1e5_m_per_s": 3.55, "resistivity_times_mean_free_path_1e-16_ohm_m2": 23.2, "lowest_plasma_frequency_eV": 2.54, "highest_plasma_frequency_eV": 3.61, "resistivity_times_mean_free_path_along_best_axis_1e-16_ohm_m2": 16.4, "resistivity_times_mean_free_path_along_worst_axis_1e-16_ohm_m2": 29.3}, "structure": {"cell": {"a": 8.41, "c": 4.584}, "sites": [["Ba", "3f", 0.4184, 0, 0], ["Mg", "3g", 0.7792, 0, 0.5], ["Ag", "1a", 0, 0, 0], ["Ag", "2d", "1/3", "2/3", 0.5]], "relaxed_in": "r²SCAN", "starting_structure": "a calculated one from the Alexandria database"}, "ground_state": {"method": "r²SCAN", "program": "dft", "energy_above_hull_meV_per_atom": 23, "magnetic_order": "none"}, "notes_on_the_results": {"notes": ["The plasma frequency is 2.54 eV in the ab plane and 3.61 along c, with a root mean square of 2.94. On their own k-mesh, these sums have 0.82 states per eV and atom at the Fermi level.", "The resistivity times λ is 29.3 × 10⁻¹⁶ Ω m² in the ab plane and 16.4 along c, with a harmonic mean of 23.2.", "The remaining notes are on the crystal's structure and ground state.", "Another structure of this formula, one from OQMD in space group Pnma, lies 6 meV per atom below the crystal."]}, "run_times": {"this_property": ["r²SCAN single point with band energies (9 atoms, 225 k-points, bands at 42 k-points): 26 s on 4 vCPUs (AMD EPYC).", "r²SCAN single point with band energies, 8 runs (9 atoms, 225 k-points): from 14 s (bands at 80 k-points) to 59 s (bands at 1,092 k-points) on 16 vCPUs, summing to 3.3 min.", "BoltzTraP2, band interpolation and Boltzmann transport, 5 runs (9 atoms, 6 bands): from 4 s (42 irreducible k-points) to 21 s (1,092 irreducible k-points) on 4 vCPUs (AMD EPYC), summing to 41 s.", "Together these used 58 vCPU-minutes."]}}